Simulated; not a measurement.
{"formula": "CaNi2(O2)(PO4)2", "space_group": "Fddd", "property": "orbital make-up of the electronic states", "method": {"name": "r²SCAN+U (U = 2.4 eV on Ni), with Löwdin's projections of the states", "program": "our DFT code", "known_error": "In our tests on eleven compounds of Cr to Ni, VASP's U, which acts on other orbitals than our DFT code's, gave the d states 1 to 9 points more of the valence edge, in one made the lowest empty state another band's, and moved the d states' centre up by up to 0.4 eV and the anion's p down by up to 0.6 in the five where those were compared, while another choice of orbitals often changes a share by 10 to 60% of itself."}, "notes": ["Our DFT code projects the states on free atoms' orbitals, made orthogonal by Löwdin's method, and our own script averages over energy, so counts and shares are approximate.", "A shell's centre is the mean energy of the middle 80% of its filled states, over all its element's atoms, and its marks are the means around their 10% and 90% points. Its count includes its share of the bonds, so a formally empty shell has one too.", "What a shell has below the lowest energy that is counted, as in the 2s bands of N, O and F, is left out, so its count can be short.", "Energies are from the Fermi level, and states are counted down to −12 eV. A shell may have gaps between its marks, so its centre is a mean and needn't be a level. Weight in a distant band can pull a mark far out, and the centre too.", "The U lowers the filled states of the shell that it acts on and raises the empty ones, so these figures depend on its size.", "Densities of states are of both spins, and are converged to about 5%, except beside narrow peaks and in dips. Those at the Fermi level are averaged over about 0.1 eV, so beside a steep edge they take in its tail.", "The rest of the states lies in shells that aren't named, such as most elements' outer s, or in no orbital, as between the atoms. Most metals' empty p shells aren't projected on, so their neighbours' counts and shares take in part of that weight.", "The empty d shell of Ca is projected on for the shares, and not for the counts.", "The d shell of Ca is wide enough to take in part of the neighbours' states, so its weight at the Fermi level can be too high.", "The remaining notes are on the crystal's structure and ground state.", "r²SCAN+U can choose the wrong magnetic order, or give one to a crystal that really has none."], "caution": "The crystal's structure or ground state is in some doubt; see the notes after the results.", "structure": {"origin_choice": 2, "cell": {"a": 6.985, "b": 12.548, "c": 14.923}, "sites": [["Ca", "8a", 0.125, 0.125, 0.125], ["Ni", "16d", 0.5, 0.5, 0.5], ["P", "16g", 0.125, 0.125, 0.3314], ["O", "16g", 0.125, 0.125, 0.5828], ["O", "32h", 0.0491, 0.3622, 0.5191], ["O", "32h", 0.1, 0.0256, 0.8596]], "relaxed_in": "r²SCAN+U (U = 2.4 eV on Ni)", "starting_structure": "a calculated one from the Alexandria database"}, "values": {"filled_shells": {"Ni 3d": {"electrons_per_atom": 8.1, "centre_eV": -3.24, "lower_mark_eV": -5.7, "upper_mark_eV": -1.4}, "P 3p": {"electrons_per_atom": 1.0, "centre_eV": -5.34, "lower_mark_eV": -6.6, "upper_mark_eV": -2.7}, "O 2p": {"electrons_per_atom": 4.9, "centre_eV": -3.53, "lower_mark_eV": -7.7, "upper_mark_eV": -0.8}}, "states_at_the_fermi_level_per_eV_per_atom": 0.25, "mean_states_per_eV_per_atom_in_ranges_from_the_fermi_level": {"−1.5 to 0 eV": 0.57, "−0.3 to 0 eV": 0.29, "0 to 0.3 eV": 0.14, "0 to 1.5 eV": 0.089}, "shares_at_the_fermi_level_percent": {"O 2p": 81, "Ni 3d": 16, "the rest": 2}, "states_at_the_fermi_level_per_eV_per_atom_of_its_element": {"Ca 3d": 0.014, "Ni 3d": 0.3, "P 3p": 0.004, "O 2p": 0.3}}, "ground_state": {"method": "r²SCAN+U", "program": "our DFT code", "energy_above_hull_meV_per_atom": null, "magnetic_order": "ferrimagnetic"}, "notes_on_the_results": {"notes": ["Within 1.5 eV of the Fermi level the density of states, per eV and atom and averaged over about 0.1 eV, is highest (0.88) at −0.75 eV. Within 1.5 eV of the Fermi level it is lowest (0.000) at the upper end of that range.", "The remaining notes are on the crystal's structure and ground state.", "The crystal holds O₂ or O₃ units that are hardly reduced. They gain from oxygen's fitted energy without having reacted, so it looks more stable than it is.", "The electrons with a U may settle in several states, and this is the lowest that a search found in this cell.", "The ground state's Fermi level lies about 1.1 eV below a gap of about 1.4 eV, with 4 holes between them for every 30 atoms. The crystal's O₂ or O₃ groups have unpaired electrons, which r²SCAN+U spreads into a band. The superoxides of K, Rb and Cs are really insulators (Kováčik et al., 2012, arXiv:1206.1423), and this crystal may well be one too."]}, "run_times": {"this_property": ["Our DFT code, r²SCAN+U single point with density of states, 2 runs (30 atoms, 7×7×7 k-mesh, 12×12×12 k-mesh for the density of states, spin-polarised): 7.4 to 10 min each on 16 vCPUs (Intel Xeon).", "Of these, the runs added for the analysis of the shells (methods run: r²SCAN+U) used 2.7 vCPU-hours.", "Of these, the runs added for the analysis of the Fermi level (methods run: r²SCAN+U) used 2.0 vCPU-hours.", "A calculation may also rest on runs that weren't added for it."]}}